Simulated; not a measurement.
{"formula": "Pd4Zn8In", "space_group": "Pmm2", "property": "optical response and colour of a metal", "method": {"name": "r²SCAN", "program": "dft", "known_error": "In our tests on 21 metals, its reflectance near 633 nm missed the measured one by 4 percentage points in the median, but by 19 to 28 in copper, TiN and AuAl₂, and in an earlier test by 38 in VN."}, "notes": ["The spectrum is that of independent particles, without local fields or spin–orbit coupling. The free electrons' damping isn't calculated, but taken as 0.1 eV. The transitions between bands are smeared by 0.1 eV, and their lifetimes, which would smooth peaks and dips, are left out.", "A reflectance is a flat surface's at normal incidence, and the colour is that of its mirror reflection in daylight. They and ε are means over polarisations. The film is free-standing and has that mean ε, and the sunlight is AM1.5G. The sphere is far smaller than the wavelength, and a value for a range is a mean over photon energy.", "The lowest plasmon is taken as the first energy at which ε₁ rises through zero with an ε₂ under 2, or under 5 if that zero is sharp. The strongest peak of energy loss can lie far higher. Over 8 eV ε₁ often grazes zero, so the plasmon can be many eV wide, and another zero could have counted. Its energy hasn't been tested against measurement."], "values": {"unscreened_plasma_energy_of_free_electrons_eV": 5.99, "least_unscreened_plasma_energy_over_polarisations_eV": 4.78, "polarisation_of_plasmon_and_onset": "along b", "lowest_plasmon_eV": 12.29, "interband_onset_eV": null, "reflectance_percent": {"450 nm": 58, "550 nm": 66, "633 nm": 69, "650 nm": 70}, "permittivity_at_633_nm": {"ε1": -12, "ε2": 12}, "interband_ε2": {"0.5 eV": 119, "0.75 eV": 69, "1 eV": 34, "1.25 eV": 25, "1.5 eV": 20, "2 eV": 12, "3 eV": 9.5, "5 eV": 5.7}, "plasmonic_quality_−ε1/ε2_at_633_nm": 0.99, "colour_CIELAB": {"L*": 85, "a*": 0, "b*": 7, "C*": 7}, "sunlight_absorbed_by_an_opaque_piece_percent": 27, "daylight_through_a_10_nm_film_percent": 31, "width_of_hyperbolic_range_eV": 0.0, "absorption_of_a_small_sphere_in_water_um2_per_um3": {"400 to 700 nm": 20, "700 to 1350 nm": 3.7}, "mean_interband_ε2_from_800_to_2500_nm": 48}, "structure": {"cell": {"a": 2.849, "b": 4.232, "c": 16.342}, "sites": [["Pd", "1a", 0, 0, 0], ["Pd", "1b", 0, 0.5, 0.1833], ["Pd", "1c", 0.5, 0, 0.4182], ["Pd", "1d", 0.5, 0.5, 0.6123], ["Zn", "1a", 0, 0, 0.2804], ["Zn", "1a", 0, 0, 0.5545], ["Zn", "1b", 0, 0.5, 0.4669], ["Zn", "1b", 0, 0.5, 0.8972], ["Zn", "1c", 0.5, 0, 0.139], ["Zn", "1c", 0.5, 0, 0.8631], ["Zn", "1d", 0.5, 0.5, 0.0422], ["Zn", "1d", 0.5, 0.5, 0.3222], ["In", "1a", 0, 0, 0.7163]], "relaxed_in": "r²SCAN", "starting_structure": "a calculated one from the Alexandria database"}, "ground_state": {"method": "r²SCAN", "program": "dft", "energy_above_hull_meV_per_atom": 88, "magnetic_order": "none"}, "notes_on_the_results": {"notes": ["The free electrons' plasma energy is 5.99 eV (5.5 along a, 7.4 along b and 4.8 along c). The plasmon is given for light polarised along b, where the crystal conducts best. With the transitions between bands, the lowest plasmon lies at 12.29 eV, where that polarisation's ε₁ rises through zero and ε₂, with the free electrons' part, is 1.4.", "For light polarised along b, the ε₂ of the transitions between bands is already over 1 at 0.3 eV, the lowest energy that is looked at, so no onset is given. A clear window, in which it stays under 1 just above the plasmon, is looked for only where the plasmon lies under 5 eV.", "At 633 nm, by axis, ε is −1.1 + 13i along a, −17 + 8.7i along b and −19 + 15i along c. Depending on the polarisation, it reflects 48% along a, 81% along b and 77% along c, a contrast of 33 points.", "The absorption of a small sphere of it in water has no strong, clear peak between 0.5 and 5 eV, but rises to 93 μm² per μm³ by 5 eV. The sphere's plasmon needs ε₁ near −3.5 and a small ε₂.", "From 2.02 eV to 2.20 eV, ε₁ is negative for one polarisation and positive for another. But to count as hyperbolic it has to be larger in size than ε₂ in both, and no such range is 0.05 eV wide. Within that stretch it comes nearest at 2.08 eV, where ε is 0.81 + 15i along a, −14 + 8.0i along b and −16 + 14i along c."]}, "run_times": {"this_property": ["r²SCAN single point with independent-particle optics (13 atoms, 308 k-points, 154-point k-mesh for the optics, 175 bands, k·p interpolation between the k-points): 4.4 min on 4 vCPUs (Intel Xeon)."]}}